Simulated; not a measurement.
{"formula": "Ca2PdO4", "space_group": "Pbam", "property": "point defect", "of": {"defect": "C on O's site", "site": ["O", "4g", 0.213, 0.0488, 0]}, "method": {"name": "r²SCAN supercell at one k-point, searched from several starting structures in PBEsol, corrected for its size, and set against HSE06's band edges", "program": "VASP 6.6.1, with our DFT code for the band edges and the permittivity, and pydefect 0.10.1 for the correction", "known_error": "Twenty-four acceptors' levels were 0.26 eV from measured ones on average, and mostly too deep; formation energies were 0.5 eV off for Schottky and Frenkel pairs, nearly all in halides, and a like calculation of neutral oxygen vacancies was 0.8 eV off."}, "notes": ["Charges from 0 to −2 were calculated, in a supercell of 84 atoms whose images lie 11.0 Å apart. There, at one mean-value k-point, away from Γ, VASP relaxed eleven defect structures with PBEsol, and then, with r²SCAN, the best at each charge that the defect held. A relaxation stops, often at its first step in the second functional, once it is predicted to gain under 4 meV more in the first or 8 meV in the second, and that gain is counted. One that runs out of steps may have up to 50 meV left. The size correction (after Kumagai and Oba) uses a static permittivity of 11.3 to 13.7 by axis. Of two sites it is on the one that is lowest at a charge of −2, by 3.16 eV in PBEsol. Its other charges were started only there, and on another site its levels may differ."], "caution": "Some of these results are doubtful; see the notes after them.", "values": {"host_band_gap_eV": 2.44, "stable_charges": [0], "further_charges_may_be_stable": true, "transition_levels": [], "formation_energy_with_fermi_level_at_valence_band_top_eV": {"0": 7.18}, "formation_energy_with_fermi_level_in_mid_gap_eV": 7.18, "growth_for_these_energies": {"chemical_potentials_from_elements_at_0_K_eV": {"C": -4.53, "O": -0.58}, "in_equilibrium_with": ["solid Ca₄PdO₆ from the Materials Project", "solid CaCO₃ from the Materials Project", "solid CaPd₃O₄ from the Materials Project"]}}, "structure": {"cell": {"a": 5.756, "b": 9.422, "c": 3.204}, "sites": [["Ca", "4g", 0.0825, 0.3151, 0], ["Pd", "2b", 0, 0, 0.5], ["O", "4g", 0.213, 0.0488, 0], ["O", "4h", 0.1334, 0.8029, 0.5]], "relaxed_in": "r²SCAN", "starting_structure": "a calculated one from the Open Quantum Materials Database"}, "ground_state": {"method": "r²SCAN", "program": "our DFT code", "energy_above_hull_meV_per_atom": 0, "magnetic_order": "none"}, "notes_on_the_results": {"notes": ["Aligned by the mean electrostatic potential, HSE06's valence-band top lies 0.99 eV below r²SCAN's, and its conduction-band bottom 0.42 eV above r²SCAN's, whose gap is 1.03 eV with the supercell's settings. Unless it is said below, a deep level stays put while those edges move, so its depth changes by that edge's shift.", "At a charge of −2, it has 1 O at 1.27 Å and 2 Pd at 1.86 Å, where O had 2 Pd at 2.07 Å and 3 Ca at 2.48 to 2.62 Å (of which 3 Ca are now 3.41 to 4.44 Å away), and lies 1.9 Å off the site. At a charge of −1, with one unpaired electron and 66% of the atoms' spin on two Pd and one O, it has 1 O at 1.25 Å and 2 Pd at 1.87 Å, where O had 2 Pd at 2.07 Å and 3 Ca at 2.48 to 2.62 Å (of which 3 Ca are now 3.49 to 4.58 Å away), and lies 2.1 Å off the site, and one O atom has moved 0.8 Å away from the defect's site. At a charge of 0, it has 1 O at 1.23 Å and 2 Pd at 1.88 Å, where O had 2 Pd at 2.07 Å and 3 Ca at 2.48 to 2.62 Å (of which 3 Ca are now 3.57 to 4.72 Å away), and lies 2.2 Å off the site, and one O atom has moved 0.9 Å away from the defect's site.", "By these energies the crystal can't form from O₂ at 1000 K and 1 bar (−1.10 eV for O), so the growth that needs the least of that gas is taken, whether or not it is the best.", "The following capture's numbers are only for information, and aren't settled, since the energy of one of its two charges isn't. At a charge of −1 the defect can capture a hole from the valence-band top, which frees 1.88 eV. The atoms then move, by 2.0 amu^½ Å in mass-weighted distance, and give 0.47 eV to phonons, so the emission peaks at 1.41 eV. Of that relaxation, 0.18 eV is the correction for the cell's size, mostly for the ions' polarisation beyond it. The motion and its forces are only those within the cell. By the forces that set off that motion, the phonons' mean energy is 86 meV, and so the Huang–Rhys factor is 5.5. That makes the band 0.47 eV wide at half its height in the cold, and 0.49 eV at 300 K. The two states' parabolas cross 1.1 eV up, which is the classical barrier to capture without light. Any error in HSE06's gap passes into these energies.", "No run was made at a positive charge, since the search stops where PBEsol shows no level of the defect's own for more holes, so such a state isn't ruled out. Not every starting structure settled in the search for a distortion that traps a hole at a charge of −2, so a lower state at a charge of −1 may have been missed.", "At a charge of −1, but for the move of the conduction-band bottom to HSE06's, electrons are bound hardly more deeply than in the perfect crystal, if at all, and may lie on the host. So that charge isn't counted. Whether a charge more negative than 0 is stable isn't known, since that turns on an energy that this method can't give.", "These numbers aren't settled, and are only for information. With the Fermi level at the valence-band top, the formation energy came out at 9.06 eV at a charge of −1 and 11.46 eV at −2. Counted from the valence-band top, the runs put the level (0/−1) at 1.88 eV and the level (−1/−2) at 2.40 eV.", "At a charge of −1 and 0 it has moved so far that it is really an interstitial beside a vacancy. Only the nearest neighbours are listed, so longer bonds may be left out. In such a compound of Pd, HSE06's gap may be too wide as well as too narrow, and the levels' depths err with it. The edges' error also passes into the formation energies of charged states, and of those with a shallow or localised carrier.", "The remaining notes are on the crystal's structure and ground state.", "In our tests on compounds of Rh, Ir, Pd, Pt or Au with oxygen or a halogen, so narrow a gap in r²SCAN was typically 45 to 65% narrower than HSE06's, which may itself be too wide."]}, "run_times": {"this_property": ["Our DFT code, r²SCAN single point (14 atoms, 60 k-points): 8 s on 4 vCPUs (AMD EPYC).", "Our DFT code, HSE06 single point with band energies (14 atoms, 135 k-points, bands at 3 k-points): 88 s on 16 vCPUs (AMD EPYC).", "Our DFT code, r²SCAN single point with band energies (14 atoms, 135 k-points, bands at 4 k-points): 10 s on 4 vCPUs (AMD EPYC).", "Our DFT code, r²SCAN DFPT Γ-point phonons, permittivity and Born charges with their ground state (14 atoms, 120 k-points, further k-points of its own for the field's response): 54 s on 16 vCPUs (AMD EPYC).", "pydefect, finite-size charge corrections, 11 runs: 2 to 3 s each on 4 vCPUs (Intel Xeon), summing to 23 s.", "Its runs, timed or not, include those on the perfect crystal, and any on an element, but not those behind its hull of competing phases."]}}